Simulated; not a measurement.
{"formula": "C15H14Cl2N2O2", "space_group": "P-1", "property": "orbital make-up of the electronic states", "method": {"name": "r²SCAN+rVV10, with Löwdin's projections of the states", "program": "our DFT code", "known_error": "In our tests on 61 crystals, our DFT code and VASP agreed within 0.05 eV on a centre and 1 point on a share nine times in ten, but another choice of orbitals often changes a share by 10 to 60% of itself, and typically moves a centre by 0.1 eV, or by 0.3 for an early metal's d and 0.7 for a metal's p."}, "notes": ["Our DFT code projects the states on free atoms' orbitals, made orthogonal by Löwdin's method, and our own script averages over energy, so counts and shares are approximate.", "A shell's centre is the mean energy of the middle 80% of its filled states, over all its element's atoms, and its marks are the means around their 10% and 90% points. Its count includes its share of the bonds, so a formally empty shell has one too.", "Energies are from the valence-band top, and states are counted down to −12 eV. A shell may have gaps between its marks, so its centre is a mean and needn't be a level. Weight in a distant band can pull a mark far out, and the centre too.", "The shares of the highest filled and the lowest empty state are means over any states that are degenerate with them. Those within 0.3 eV can differ, since a flatter band nearby can outweigh that state.", "The rest of the states lies in shells that aren't named, such as most elements' outer s, or in no orbital, as between the atoms.", "The remaining notes are on the crystal's structure and ground state.", "In a crystal of molecules, the gap in r²SCAN+rVV10 was typically 35 to 45% narrower than by G₀W₀ in our tests."], "caution": "Some of these results are doubtful; see the notes after them.", "values": {"filled_shells": {"C 2p": {"electrons_per_atom": 2.7, "centre_eV": -5.08, "lower_mark_eV": -9.1, "upper_mark_eV": -1.2}, "H 1s": {"electrons_per_atom": 0.6, "centre_eV": -5.46, "lower_mark_eV": -9.4, "upper_mark_eV": -3.0}, "O 2p": {"electrons_per_atom": 4.4, "centre_eV": -4.18, "lower_mark_eV": -8.4, "upper_mark_eV": -0.9}, "N 2p": {"electrons_per_atom": 3.7, "centre_eV": -4.7, "lower_mark_eV": -10.3, "upper_mark_eV": -0.9}, "Cl 3p": {"electrons_per_atom": 5.1, "centre_eV": -3.48, "lower_mark_eV": -6.8, "upper_mark_eV": -1.8}}, "shares_within_0.3_eV_of_the_valence_band_top_percent": {"C 2p": 65, "O 2p": 13, "Cl 3p": 10, "N 2p": 8, "H 1s": 2, "the rest": 1}, "shares_within_0.3_eV_of_the_conduction_band_bottom_percent": {"C 2p": 79, "O 2p": 5, "N 2p": 4, "H 1s": 3, "Cl 3p": 2, "the rest": 7}, "shares_of_the_highest_filled_state_percent": {"C 2p": 74, "N 2p": 14, "O 2p": 8, "H 1s": 2, "Cl 3p": 1, "the rest": 1}, "shares_of_the_lowest_empty_state_percent": {"C 2p": 81, "O 2p": 5, "H 1s": 2, "Cl 3p": 2, "N 2p": 2, "the rest": 7}}, "structure": {"cell": {"a": 7.061, "b": 8.684, "c": 12.584, "alpha": 90.26, "beta": 87.96, "gamma": 68.71}, "sites": [["C", "2i", 0.0237, 0.3073, 0.4338], ["C", "2i", 0.0455, 0.1576, 0.8893], ["C", "2i", 0.0743, 0.5931, 0.6616], ["C", "2i", 0.0656, 0.7101, 0.0303], ["C", "2i", 0.1146, 0.63, 0.8547], ["C", "2i", 0.203, 0.5573, 0.0595], ["C", "2i", 0.2279, 0.0568, 0.5804], ["C", "2i", 0.2276, 0.0273, 0.4716], ["C", "2i", 0.2561, 0.4743, 0.8762], ["C", "2i", 0.3014, 0.4366, 0.9819], ["C", "2i", 0.332, 0.9284, 0.6467], ["C", "2i", 0.3347, 0.8683, 0.43], ["C", "2i", 0.4461, 0.2703, 0.0128], ["C", "2i", 0.4374, 0.7723, 0.6033], ["C", "2i", 0.4414, 0.7403, 0.4948], ["H", "2i", -0.0249, 0.795, 0.1912], ["H", "2i", 0.0067, 0.9465, 0.1049], ["H", "2i", 0.0399, 0.1967, 0.2501], ["H", "2i", 0.0966, 0.6855, 0.5067], ["H", "2i", 0.1248, 0.3619, 0.4689], ["H", "2i", 0.1519, 0.1803, 0.6136], ["H", "2i", 0.2078, 0.1091, 0.905], ["H", "2i", 0.2313, 0.5319, 0.1428], ["H", "2i", 0.3246, 0.3861, 0.8123], ["H", "2i", 0.3328, 0.9508, 0.7313], ["H", "2i", 0.3613, 0.2016, 0.052], ["H", "2i", 0.472, 0.3799, 0.54], ["H", "2i", 0.4459, 0.7175, 0.9309], ["H", "2i", 0.469, 0.8018, 0.0562], ["O", "2i", 0.132, 0.1417, 0.4], ["O", "2i", 0.1667, 0.4438, 0.6509], ["N", "2i", 0.0232, 0.7465, 0.9285], ["N", "2i", 0.0511, 0.6825, 0.7525], ["Cl", "2i", 0.3333, 0.8344, 0.2947], ["Cl", "2i", 0.4308, 0.3889, 0.3148]], "relaxed_in": "r²SCAN+rVV10", "starting_structure": "a measured one from the Crystallography Open Database"}, "ground_state": {"method": "r²SCAN+rVV10", "program": "our DFT code", "energy_above_hull_meV_per_atom": 270, "magnetic_order": "none"}, "notes_on_the_results": {"notes": ["What a shell has below the lowest energy that is counted, as in the 2s bands of N, O and F, is left out, so its count can be short. That limit may run through a band here, so the marks and centres of N 2p may depend on it.", "The remaining notes are on the crystal's structure and ground state.", "Its volume ends 6% smaller than in the measured structure from which it began. The calculation leaves out thermal and zero-point expansion."]}, "run_times": {"this_property": ["Our DFT code, r²SCAN+rVV10 single point with density of states (70 atoms, 36 k-points, 315-point k-mesh for the density of states): 3.0 min on 16 vCPUs (AMD EPYC)."]}}